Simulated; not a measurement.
{"property": "formation energy and charge levels of a defect in a 2D semiconductor or insulator", "host": "monolayer HfS₂ (1T)", "formula": "HfS2", "defect": "an adatom of Se", "symbol": "Se_ad", "series": ["Adatoms on monolayer HfS₂, with what is put in changing", "Monolayers with Se as an adatom, with the host changing"], "method": "Plane-wave PAW DFT in our DFT code, on a free-standing monolayer that repeats only in its plane, with no symmetry and no vibrations. r²SCAN+rVV10 made 97 rough relaxations in a cell of 36 sites at one k-point, from different sites, remade bonds, random moves and net spins, and from the lowest neutral shapes among 120 relaxations in a learned potential. The search had no starts from the learned potential PET-MAD. In 3,051 other cases its starts gave a neutral form over 0.1 eV (4% of a typical gap) below the other first starts' in 1.0%, and such a form of another defect in 2.4%. That test covered only neutral states. r²SCAN+rVV10 relaxed the lowest few at each charge in the main cell of 108 sites at Γ, and HSE06, which has no dispersion here, relaxed the lowest few of those, and each charge's shape at the next. r²SCAN+rVV10 also tried HSE06's lowest. rev-vdW-DF2 relaxed only r²SCAN+rVV10's lowest, or failing that HSE06's. Each of these three functionals has its own lattice, which is held. Forces were brought under 0.025 eV/Å. The charges from −2 to +2 were tried. The screened hybrid is a single point on HSE06's structure. It is r²SCAN with a share of exact exchange that follows the sheet's calculated screening, from 10% at short range to 100% at long range. Spin–orbit coupling is only in the values that name it, which are single points with any moment along the normal. Each listed charge's lowest state in the main cell was tested by our DFT code's search for lower electronic states. A charged cell is corrected to a lone defect by our own form of the dielectric-slab correction (after Komsa and others, Phys. Rev. X 4, 031044), with r²SCAN+rVV10's static polarisabilities and the far atoms' potentials.", "lab_check_and_known_error": "This kind missed its lab check for levels, sites and ionisation energies, and passed it for the type of doping. The levels were measured by tunnelling in Mo and W dichalcogenides on substrates, while these sheets are free, and are themselves uncertain by 0.1 to 0.35 eV. With spin–orbit shifts added, HSE06's one-electron levels missed 21 measured depths by 0.30 eV on average (14% of the gap, against a mark of 10%), mostly by being shallower, and ordered 87% of clearly different pairs rightly. Its charge transition levels missed 12 by 0.29 eV (15%), the screened hybrid's by 0.27 (14%), and both ordered only 55% rightly. HSE06 had the measured type of doping in 24 of 26 cases, and the site, shape or spin in 10 of 14, some of them measured on thicker crystals, and two hosts' ionisation energies missed by 3% on average. Before doubtful measurements were set aside those were 25 of 29, 10 of 15 and, for three hosts, 6%. No formation energy was checked against a measurement. In r²SCAN+rVV10, and mostly in Mo and W dichalcogenides, a cell about twice as large moved formation energies and levels by 0.02 eV on average (under 1% of the mean energy or gap), though a shallow carrier's can move by 0.2. In that functional VASP repeated 49 formation energies to 0.02 eV on average (0.7% of their mean size), and 99 levels to under 0.01 eV (0.3% of the gap). In 59 cases from across this kind, a search with three times the starts found an HSE06 state that was over 0.1 eV lower (4% of a typical gap) at 10 of 195 charges, by up to 0.85 eV, though at none in a Mo or W dichalcogenide.", "definitions": "A defect counts as named while its guests stay near their sites and no other atom leaves its own by most of a bond. Other defects of the same atoms, such as swaps, weren't searched in full. Charge transition levels are thermodynamic, between the lowest shapes and spins found at each charge, and include the weakly screened energy of charging a sheet in vacuum. Of the band gaps, only the screened hybrid's and G₀W₀'s have that energy too, so a level just beyond another method's edge (a negative depth) can be inside a free sheet's gap. The screened hybrid's depths can be a few tenths of an eV too large, as its gap is mostly wider than G₀W₀'s and lacks spin–orbit coupling. A substrate or a dielectric would narrow the gap, and make donors and acceptors shallower. A carrier spreads over the cell if its mean weight on the outer half of the atoms is over 60% of that on all. A charge that is only such a carrier isn't counted, and a method that doesn't hold a charge has no value for its levels. A defect that is positive at mid-gap acts as a donor, and one that is negative as an acceptor, while a neutral one may still be a deep trap. There two charges are given where a level lies within 0.1 eV, and a neutral defect's spread carrier counts as given up. The screening length is 2π times the in-plane polarisability. One-electron levels are Kohn–Sham eigenvalues above that method's valence band, aligned by the far atoms with no charge correction. They're among the ten bands on either side of the last filled one, less those that spread over the cell. Without spin or spin–orbit coupling each holds two electrons. HSE06's solid reservoirs have r²SCAN+rVV10's cells, which are scaled to its own minimum unless they hold layers, chains or molecules. In a limit that is rich in one of the host's elements, the monolayer sets the other's, and no further compound is considered. A method in which the monolayer is unstable against its elements has no such limits. Heights count from the bent sheet, and nearest atoms are in Å from the defect's middle, with z along the normal. Moments are Hirshfeld's. A small v is a vacancy.", "notes": ["Se_ad(-1) is counted, in r²SCAN+rVV10 and the runs that start from it, with another shape. There: One Se lies 2.14 Å beyond the sheet's outer plane of atoms, in line with a site of S along the normal, with 1 S at 2.15 Å.", "Se_ad(-2) bends or strains the whole cell, so its energy depends on the cell's size.", "In HSE06 the charge -2 is stable over less than 0.15 eV, which is within the method's error."], "host_values": {"lattice_constants_Å": {"HSE06": [3.649], "r²SCAN+rVV10": [3.633], "rev-vdW-DF2": [3.629]}, "bonds_in_HSE06_Å": {"Hf–S": [2.55]}, "band_gap_eV": {"HSE06": 2.18, "screened hybrid": 3.05, "r²SCAN+rVV10": 1.63, "rev-vdW-DF2": 1.22, "r²SCAN+rVV10 with spin–orbit coupling": 1.56, "G₀W₀ from r²SCAN, on HSE06's structure": 3.04}, "valence_band_from_the_vacuum_eV": {"HSE06": -7.06, "screened hybrid": -7.5, "r²SCAN+rVV10": -6.71, "rev-vdW-DF2": -6.52, "r²SCAN+rVV10 with spin–orbit coupling": -6.64}, "static_screening_length_in_r²SCAN+rVV10_Å": 101.8, "carriers_trapped_by_the_perfect_sheet": {"about": "In the same cells and methods, the sheet with no defect was searched for a pair of holes or of electrons that traps itself, from joined atoms and broken bonds, and in HSE06 for a single carrier, from a few distortions. A positive depth means that they are lower trapped than in the band, and a negative one that the state is metastable. No barrier to trapping was calculated, and none of this was checked against a measurement.", "states": [{"carriers": "two holes", "structure_in_HSE06": "Of the host's atoms, these have drawn together: S–S from 3.65 to 2.09 Å. Of the host's atoms, these have drawn apart: Hf–S from 2.55 to 3.66 Å (×2). The sheet bends by 0.2 Å across the cell.", "transition": "(+2/0)", "above_the_valence_band_eV": {"HSE06": -0.27, "screened hybrid": 0.06, "r²SCAN+rVV10": -0.7}}]}, "formation_energy_eV_per_formula_unit": {"HSE06": -5.32, "r²SCAN+rVV10": -5.21, "rev-vdW-DF2": -4.72}}, "formation_energy_when_neutral_eV": {"caution": "Some of these results are doubtful; see the notes after them.", "from solid Se (P3_121)": {"HSE06": 1.14, "r²SCAN+rVV10": 1.28, "rev-vdW-DF2": 1.14}, "notes_on_the_results": {"caution": ["In HSE06 the neutral adatom has moved one of the sheet's atoms 1.3 Å off its site, so this isn't a plain adatom's value."]}}, "energy_released_as_the_free_neutral_atom_joins_the_sheet_eV": {"HSE06": 1.23, "r²SCAN+rVV10": 1.42, "rev-vdW-DF2": 1.67}, "charge_with_the_Fermi_level_at_mid_gap": {"HSE06": "0", "screened hybrid": "0", "r²SCAN+rVV10": "0", "rev-vdW-DF2": "0"}, "charges_stable_within_the_gap": {"HSE06": [2, 1, 0, -2], "screened hybrid": [2, 1, 0, -2]}, "charge_transition_levels": [{"transition": "(+2/+1)", "from_the_vacuum_eV": {"HSE06": -6.75, "screened hybrid": -6.85, "r²SCAN+rVV10": -6.8, "rev-vdW-DF2": -6.7, "r²SCAN+rVV10 with spin–orbit coupling": -6.81}, "above_the_valence_band_eV": {"HSE06": 0.31, "screened hybrid": 0.64, "r²SCAN+rVV10": -0.09, "rev-vdW-DF2": -0.18, "r²SCAN+rVV10 with spin–orbit coupling": -0.17}, "below_the_conduction_band_eV": {"HSE06": 1.87, "screened hybrid": 2.41, "r²SCAN+rVV10": 1.72, "rev-vdW-DF2": 1.4, "r²SCAN+rVV10 with spin–orbit coupling": 1.73}}, {"transition": "(+1/0)", "caution": "Some of these results are doubtful; see the notes after them.", "from_the_vacuum_eV": {"HSE06": -6.57, "screened hybrid": -6.57, "r²SCAN+rVV10": -6.51, "rev-vdW-DF2": -6.63, "r²SCAN+rVV10 with spin–orbit coupling": -6.49}, "above_the_valence_band_eV": {"HSE06": 0.49, "screened hybrid": 0.93, "r²SCAN+rVV10": 0.19, "rev-vdW-DF2": -0.12, "r²SCAN+rVV10 with spin–orbit coupling": 0.15}, "below_the_conduction_band_eV": {"HSE06": 1.69, "screened hybrid": 2.13, "r²SCAN+rVV10": 1.43, "rev-vdW-DF2": 1.34, "r²SCAN+rVV10 with spin–orbit coupling": 1.42}, "notes_on_the_results": {"caution": ["In HSE06 the neutral adatom has moved one of the sheet's atoms 1.3 Å off its site, so this level may join two forms."]}}, {"transition": "(0/-1)", "caution": "Some of these results are doubtful; see the notes after them.", "from_the_vacuum_eV": {"HSE06": -4.77, "screened hybrid": -4.77, "r²SCAN+rVV10": -4.46, "rev-vdW-DF2": -4.65, "r²SCAN+rVV10 with spin–orbit coupling": -4.47}, "above_the_valence_band_eV": {"HSE06": 2.28, "screened hybrid": 2.73, "r²SCAN+rVV10": 2.25, "rev-vdW-DF2": 1.87, "r²SCAN+rVV10 with spin–orbit coupling": 2.17}, "below_the_conduction_band_eV": {"HSE06": -0.1, "screened hybrid": 0.33, "r²SCAN+rVV10": -0.62, "rev-vdW-DF2": -0.65, "r²SCAN+rVV10 with spin–orbit coupling": -0.61}, "notes_on_the_results": {"caution": ["In HSE06 the neutral adatom has moved one of the sheet's atoms 1.3 Å off its site, so this isn't a plain adatom's value. At the charge -1, r²SCAN+rVV10 has another shape or spin than HSE06, and rev-vdW-DF2 starts from that. At the charge -1 the carrier is lower when spread over the cell in r²SCAN+rVV10, where a higher state that holds it is counted. In HSE06 the charge -1 is never the lowest (negative U)."]}}, {"transition": "(-1/-2)", "caution": "Some of these results are doubtful; see the notes after them.", "from_the_vacuum_eV": {"HSE06": -4.99, "screened hybrid": -5.06, "r²SCAN+rVV10": -5.33, "rev-vdW-DF2": -5.43, "r²SCAN+rVV10 with spin–orbit coupling": -5.31}, "above_the_valence_band_eV": {"HSE06": 2.07, "screened hybrid": 2.43, "r²SCAN+rVV10": 1.38, "rev-vdW-DF2": 1.08, "r²SCAN+rVV10 with spin–orbit coupling": 1.33}, "below_the_conduction_band_eV": {"HSE06": 0.11, "screened hybrid": 0.62, "r²SCAN+rVV10": 0.25, "rev-vdW-DF2": 0.14, "r²SCAN+rVV10 with spin–orbit coupling": 0.23}, "notes_on_the_results": {"caution": ["At the charge -1, r²SCAN+rVV10 has another shape or spin than HSE06, and rev-vdW-DF2 starts from that. At the charge -1 the carrier is lower when spread over the cell in r²SCAN+rVV10, where a higher state that holds it is counted. In HSE06 the charge -1 is never the lowest (negative U)."]}}, {"transition": "(0/-2)", "caution": "Some of these results are doubtful; see the notes after them.", "from_the_vacuum_eV": {"HSE06": -4.88, "screened hybrid": -4.92, "r²SCAN+rVV10": -4.9, "rev-vdW-DF2": -5.04, "r²SCAN+rVV10 with spin–orbit coupling": -4.89}, "above_the_valence_band_eV": {"HSE06": 2.18, "screened hybrid": 2.58, "r²SCAN+rVV10": 1.81, "rev-vdW-DF2": 1.48, "r²SCAN+rVV10 with spin–orbit coupling": 1.75}, "below_the_conduction_band_eV": {"HSE06": 0.01, "screened hybrid": 0.48, "r²SCAN+rVV10": -0.19, "rev-vdW-DF2": -0.26, "r²SCAN+rVV10 with spin–orbit coupling": -0.19}, "notes_on_the_results": {"caution": ["In HSE06 the neutral adatom has moved one of the sheet's atoms 1.3 Å off its site, so this level may join two forms."]}}], "agreement_of_the_methods": "HSE06, r²SCAN+rVV10 and rev-vdW-DF2 agree on the sign of the formation energy from the elements, and span 0.14 eV, or 11% of the largest. HSE06, screened hybrid, r²SCAN+rVV10 and rev-vdW-DF2 agree on its charge at mid-gap. From the vacuum, the 4 functionals' (+2/+1) levels span 0.15 eV, or 7% of HSE06's gap. From the vacuum, the 4 functionals' (+1/0) levels span 0.12 eV, or 5% of HSE06's gap. From the vacuum, the 4 functionals' (0/-1) levels span 0.31 eV, or 14% of HSE06's gap. From the vacuum, the 4 functionals' (-1/-2) levels span 0.44 eV, or 20% of HSE06's gap. From the vacuum, the 4 functionals' (0/-2) levels span 0.16 eV, or 7% of HSE06's gap.", "states": [{"charge": 2, "method": "HSE06", "net_spin_μB": 0, "structure": "One Se lies 1.52 Å beyond the sheet's outer plane of atoms, bridging two atoms, with 2 S at 2.23 Å and 1 Hf at 3.38 Å. The sheet bends by 0.2 Å across the cell.", "Bader_charges_e": ["Se +0.44"], "one_electron_levels_in_the_gap_eV": {"HSE06": [], "r²SCAN+rVV10 with spin–orbit coupling": ["1.48 (×2): empty"]}, "charge_correction_eV": 2.02, "nearest_atoms": ["Se 0.00 0.00 2.83", "S 0.76 1.50 1.36", "S -0.92 -1.40 1.36", "Hf 0.97 -0.56 -0.36", "S 2.69 -1.55 1.22", "S -2.77 1.60 1.30"], "next_states_found": [{"higher_by_eV": {"HSE06": 0.77}, "net_spin_μB": 2, "structure": "One Se lies 2.19 Å beyond the sheet's outer plane of atoms, in line with a site of S along the normal, with 1 S at 2.06 Å."}]}, {"charge": 1, "method": "HSE06", "net_spin_μB": 1, "structure": "One Se lies 2.11 Å beyond the sheet's outer plane of atoms, in line with a site of S along the normal, with 1 S at 2.15 Å.", "largest_moments_μB": ["Se 0.82", "S 0.09"], "Bader_charges_e": ["Se +0.26"], "one_electron_levels_in_the_gap_eV": {"HSE06": ["0.08: down, filled, 51% on S, 43% on Se, 5% on Hf", "1.45: down, empty, 75% on Se, 18% on S, 7% on Hf"], "r²SCAN+rVV10 with spin–orbit coupling": ["0.10: filled", "0.70: empty"]}, "charge_correction_eV": 0.53, "nearest_atoms": ["Se 0.00 0.00 3.47", "S 0.00 0.23 1.33", "S -1.80 -2.93 1.36", "S 1.80 -2.93 1.36", "Hf 0.00 -2.04 -0.17", "S -3.63 0.21 1.37", "S 3.63 0.21 1.37"], "next_states_found": [{"higher_by_eV": {"HSE06": 0.2}, "net_spin_μB": 1, "structure": "One Se lies 1.50 Å beyond the sheet's outer plane of atoms, with 1 S at 2.16 Å and 1 Hf at 2.78 Å. The sheet bends by 0.2 Å across the cell."}, {"higher_by_eV": {"HSE06": 0.23}, "net_spin_μB": 1, "structure": "One S lies 0.57 Å outwards and 0.89 Å sideways from a site of S, with 1 Se at 2.15 Å and 2 Hf at 2.73 Å. From it, that site's other neighbours are 1 Hf at 3.79 Å. One Se lies 1.08 Å outwards and 1.20 Å sideways from a site of S, with 1 S at 2.15 Å and 1 Hf at 2.74 Å. The sheet bends by 0.2 Å across the cell."}]}, {"charge": 0, "method": "HSE06", "net_spin_μB": 0, "structure": "One S lies 0.66 Å outwards and 1.12 Å sideways from a site of S, with 1 Se at 2.21 Å and 2 Hf at 2.58 and 2.62 Å. From it, that site's other neighbours are 1 Hf at 3.99 Å. One Se lies 0.78 Å outwards and 1.11 Å sideways from a site of S, with 1 S at 2.21 Å and 2 Hf at 2.71 and 2.76 Å. The sheet bends by 0.3 Å across the cell.", "Bader_charges_e": ["S -0.71", "Se -0.35"], "one_electron_levels_in_the_gap_eV": {"HSE06": [], "r²SCAN+rVV10 with spin–orbit coupling": []}, "nearest_atoms": ["S 0.47 1.00 2.38", "Se -0.56 -0.95 2.50", "Hf -1.61 0.95 0.79", "Hf 2.02 1.14 0.33", "Hf 0.04 -2.34 0.25", "S 2.03 3.34 1.63", "S -1.85 -3.42 1.62", "S 1.79 -1.02 -0.97", "S -1.67 -0.98 -0.97", "S 0.03 1.95 -0.97", "S -1.77 3.32 1.77", "S -3.75 -0.13 1.76", "S 1.95 -3.34 1.63", "S 3.84 -0.04 1.67", "Hf 0.09 4.20 0.21"], "next_states_found": [{"higher_by_eV": {"HSE06": 0.06}, "net_spin_μB": 0, "structure": "One Se lies 1.56 Å beyond the sheet's outer plane of atoms, with 1 S at 2.18 Å and 1 Hf at 2.66 Å. The sheet bends by 0.2 Å across the cell."}, {"higher_by_eV": {"HSE06": 0.66}, "net_spin_μB": 0, "structure": "One Se lies 2.13 Å beyond the sheet's outer plane of atoms, in line with a site of S along the normal, with 1 S at 2.15 Å."}]}, {"charge": -1, "method": "HSE06", "net_spin_μB": 1, "structure": "One S lies 0.71 Å outwards and 1.13 Å sideways from a site of S, with 1 Se at 2.21 Å and 2 Hf at 2.55 and 2.64 Å. From it, that site's other neighbours are 1 Hf at 3.96 Å. One Se lies 0.82 Å outwards and 1.10 Å sideways from a site of S, with 1 S at 2.21 Å and 2 Hf at 2.69 and 2.77 Å. The sheet bends by 0.3 Å across the cell.", "largest_moments_μB": ["Hf 0.16", "Hf 0.13", "Hf 0.12"], "Bader_charges_e": ["S -0.72", "Se -0.38"], "one_electron_levels_in_the_gap_eV": {"HSE06": ["1.86: up, filled, 59% on Hf, 39% on S"], "r²SCAN+rVV10 with spin–orbit coupling": ["0.87 (×2): filled", "1.05 (×2): filled", "1.44: filled"]}, "charge_correction_eV": 0.44, "nearest_atoms": ["S 0.46 1.01 2.43", "Se -0.56 -0.95 2.52", "Hf -1.56 0.91 0.73", "Hf 1.97 1.08 0.37", "Hf 0.06 -2.28 0.28", "S 2.03 3.33 1.64", "S -1.84 -3.42 1.62", "S 1.84 -1.05 -1.01", "S 0.05 1.96 -1.00", "S -1.68 -1.02 -1.01", "S -1.76 3.30 1.74", "S -3.72 -0.13 1.74", "S 1.97 -3.35 1.64", "S 3.85 -0.07 1.68", "Hf 0.09 4.16 0.20"], "next_states_found": [{"higher_by_eV": {"HSE06": 0.3}, "net_spin_μB": 1, "structure": "One Se lies 1.17 Å beyond the sheet's outer plane of atoms, in a hollow, with 1 S at 2.51 Å and 2 Hf at 2.73 Å. The sheet bends by 0.5 Å across the cell."}, {"higher_by_eV": {"HSE06": 0.61}, "net_spin_μB": 1, "structure": "One Se lies 2.19 Å beyond the sheet's outer plane of atoms, in line with a site of S along the normal, with 1 S at 2.16 Å."}]}, {"charge": -2, "method": "HSE06", "net_spin_μB": 0, "structure": "One Se lies 0.91 Å beyond the sheet's outer plane of atoms, in line with a site of S on the sheet's far side along the normal, with 3 Hf at 2.72 Å. The sheet bends by 0.6 Å across the cell.", "Bader_charges_e": ["Se -0.82"], "one_electron_levels_in_the_gap_eV": {"HSE06": ["0.45 (×2): filled, 47% on S, 31% on Se, 23% on Hf"], "r²SCAN+rVV10 with spin–orbit coupling": ["0.29 (×2): filled", "0.40 (×2): filled"]}, "charge_correction_eV": 1.88, "nearest_atoms": ["Se 0.00 0.00 2.82", "Hf 1.72 -0.99 0.96", "Hf 0.00 1.98 0.96", "Hf -1.72 -0.99 0.96", "S 0.00 -2.67 1.91", "S -2.32 1.34 1.91", "S 2.32 1.34 1.91", "S 0.00 0.00 -0.63"], "next_states_found": [{"higher_by_eV": {"HSE06": 0.62}, "net_spin_μB": 0, "structure": "One S lies 0.72 Å outwards and 1.14 Å sideways from a site of S, with 1 Se at 2.21 Å and 2 Hf at 2.56 and 2.65 Å. From it, that site's other neighbours are 1 Hf at 3.97 Å. One Se lies 0.82 Å outwards and 1.10 Å sideways from a site of S, with 1 S at 2.21 Å and 2 Hf at 2.69 and 2.78 Å. The sheet bends by 0.3 Å across the cell."}, {"higher_by_eV": {"HSE06": 1.24}, "net_spin_μB": 0, "structure": "One Se lies 2.26 Å beyond the sheet's outer plane of atoms, in line with a site of S along the normal, with 1 S at 2.17 Å."}]}], "lowest_neutral_shapes_of_the_search": [{"method": "r²SCAN+rVV10, roughly, in the small cell", "above_the_lowest_eV": 0.0, "net_spin_μB": 0, "structure": "One Se lies 1.56 Å beyond the sheet's outer plane of atoms, with 1 S at 2.18 Å and 1 Hf at 2.68 Å."}, {"method": "r²SCAN+rVV10, roughly, in the small cell", "above_the_lowest_eV": 0.05, "net_spin_μB": 0, "structure": "One S lies 0.61 Å outwards and 1.13 Å sideways from a site of S, with 1 Se at 2.22 Å and 2 Hf at 2.57 and 2.62 Å. From it, that site's other neighbours are 1 Hf at 3.98 Å. One Se lies 0.73 Å outwards and 1.10 Å sideways from a site of S, with 1 S at 2.22 Å and 2 Hf at 2.70 and 2.76 Å."}, {"method": "r²SCAN+rVV10, roughly, in the small cell", "above_the_lowest_eV": 0.42, "net_spin_μB": 0, "structure": "One Se lies 2.12 Å beyond the sheet's outer plane of atoms, in line with a site of S along the normal, with 1 S at 2.14 Å."}, {"method": "r²SCAN+rVV10, roughly, in the small cell", "above_the_lowest_eV": 1.04, "net_spin_μB": 2, "structure": "One Se lies 2.61 Å beyond the sheet's outer plane of atoms, in line with a site of S along the normal, with 1 S at 2.63 Å."}], "run_times": ["r²SCAN+rVV10 single point in our DFT code (36 atoms): 14 s on 4 vCPUs (AMD EPYC).", "r²SCAN+rVV10 rough relaxations of the search, up to eight in turn, in our DFT code, 18 runs (37 atoms): 123 to 991 s each on 4 vCPUs (AMD EPYC 9755).", "relaxations with a learned potential, and not DFT (37 atoms): 2 s on one shared H100.", "r²SCAN+rVV10 single point in our DFT code, 7 runs (108 to 109 atoms): 43 to 236 s each on 16 vCPUs (AMD EPYC, AMD EPYC 9755).", "r²SCAN+rVV10 relaxation in our DFT code, 9 runs (109 atoms): 134 to 749 s each on 16 vCPUs (AMD EPYC 9755).", "HSE06 single point in our DFT code (108 atoms): 17 s on one H200.", "HSE06 relaxation in our DFT code, 17 runs (109 atoms): 13 to 49 s each on one H100.", "HSE06 search for a lower electronic state in our DFT code, 6 runs (109 atoms): 41 to 75 s each on one H100.", "r²SCAN+rVV10 search for a lower electronic state in our DFT code, 6 runs (109 atoms): 377 to 1,114 s each on 16 vCPUs (AMD EPYC 9755).", "screened hybrid single point in our DFT code (108 atoms): 38 s on one H200.", "screened hybrid single point with a search for a lower electronic state in our DFT code, 5 runs (109 atoms): 46 to 179 s each on one H100.", "rev-vdW-DF2 single point in our DFT code (108 atoms): 30 s on 16 vCPUs (AMD EPYC).", "rev-vdW-DF2 relaxation with a search for a lower electronic state in our DFT code, 5 runs (109 atoms): 101 to 437 s each on 16 vCPUs (AMD EPYC 9755).", "r²SCAN+rVV10 spin–orbit single point in our DFT code (108 atoms): 22 s on one H100.", "r²SCAN+rVV10 spin–orbit single point with a search for a lower electronic state in our DFT code, 5 runs (109 atoms): 23 to 68 s each on one H100."]}